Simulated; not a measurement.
{"formula": "CuAlTeSe", "space_group": "I2_12_12_1", "property": "electric field gradients and quadrupole couplings", "method": {"name": "r²SCAN", "program": "dft", "known_error": "In our tests on 74 crystals, 83 quadrupole couplings of various elements lay typically 10% from the measured ones, and within 25% four times in five, though small ones can be far off."}, "notes": ["The gradients are for atoms at rest. Vzz is the tensor's principal value of largest size. A coupling is the size of eQVzz/h, for the isotope's tabulated quadrupole moment Q (Stone, IAEA, INDC(NDS)-0833, 2021).", "Spin–orbit coupling is left out, which can move the gradients at and beside Te. In our tests it moved some heavy elements' by next to nothing, and Bi's in Bi₂Se₃ by over half.", "The remaining notes are on the crystal's structure and ground state.", "r²SCAN puts Cu's and Ag's filled d levels too high, so such a compound's gap is typically 0.6 to 1.1 eV too narrow, and can close.", "With spin–orbit coupling a gap in r²SCAN is usually too narrow, so it needn't be nearer the real one than the gap without."], "caution": "Some of these results are doubtful; see the notes after them.", "structure": {"cell": {"a": 5.835, "b": 5.831, "c": 11.495}, "sites": [["Cu", "4c", 0, 0.25, 0.1362], ["Al", "4c", 0, 0.25, 0.6341], ["Te", "4b", 0.25, 0.0091, 0], ["Se", "4a", 0.7447, 0, 0.25]], "relaxed_in": "r²SCAN", "starting_structure": "a calculated one from the Open Quantum Materials Database"}, "values": {"sites": {"Cu": {"Vzz_1e21_V_per_m2": 0.7, "asymmetry": 0.36, "Vzz_axis": "along c", "isotope": "63Cu", "quadrupole_coupling_size_MHz": 3.72, "highest_NQR_line_MHz": 1.9}, "Al": {"Vzz_1e21_V_per_m2": 0.169, "asymmetry": 0.88, "isotope": "27Al", "quadrupole_coupling_size_MHz": 0.598, "highest_NQR_line_MHz": 0.161}, "Te": {"Vzz_1e21_V_per_m2": 18.1, "asymmetry": 0.94}, "Se": {"Vzz_1e21_V_per_m2": -12.3, "asymmetry": 0.53}}}, "ground_state": {"method": "r²SCAN", "program": "dft", "energy_above_hull_meV_per_atom": 26, "magnetic_order": "none"}, "notes_on_the_results": {"notes": ["By Löwdin's projections, Cu's d orbitals hold 9.86 electrons, and dxy + dx²−y² − (dxz + dyz)/2 − dz² is 0.00, with z along the axis of Vzz. These counts move charge from anions to cations, so they compare only between sites with like neighbours, and to about 0.03 electron. A positive imbalance makes Vzz more positive, but uneven p orbitals, which aren't counted, often outweigh it.", "Where the asymmetry is near 1, Vzz's sign and axis say little."]}, "run_times": {"this_property": ["r²SCAN single point with electric field gradients (8 atoms, 200 k-points): 17 s on 4 vCPUs (AMD EPYC).", "r²SCAN single point (8 atoms, 200 k-points): 20 s on 4 vCPUs (AMD EPYC).", "Together these used 2.5 vCPU-minutes."]}}